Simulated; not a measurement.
{"formula": "SrInMoF6", "space_group": "P-31c", "property": "band gap and magnetic moments under pressure", "method": {"name": "r²SCAN+U (U = 2.7 eV on Mo), from cells of slightly less and more volume with the shape and atoms relaxed, at 0 K", "program": "dft", "known_error": "In our tests of r²SCAN on nine mostly stiff crystals without moments, the gap's dE/d ln V was on average 1.0 eV from the measured one and its dE/dP 7 meV per GPa, though a soft crystal's error per GPa can be many times that, and those tests say nothing of a magnet's slopes."}, "notes": ["The remaining notes are on the crystal's structure and ground state.", "The gap in r²SCAN+U may be too narrow, but a U on Mo or W can also open a gap in a crystal that is really a metal.", "r²SCAN+U can choose the wrong magnetic order, or give one to a crystal that really has none."], "caution": "Some of these results are doubtful; see the notes after them.", "structure": {"cell": {"a": 6.246, "c": 9.881}, "sites": [["Sr", "2c", "1/3", "2/3", 0.25], ["In", "2b", 0, 0, 0], ["Mo", "2d", "2/3", "1/3", 0.25], ["F", "12i", 0.0427, 0.3918, 0.6403]], "relaxed_in": "r²SCAN+U (U = 2.7 eV on Mo)", "starting_structure": "a calculated one from the Alexandria database"}, "values": {"gap_slope_with_pressure_meV_per_GPa": -371, "gap_slope_with_log_volume_eV": 4.68, "least_direct_gap_slope_with_log_volume_eV": null, "log_moment_slope_with_log_volume": 0.01, "hydrostatic_bulk_modulus_GPa": 12.6}, "ground_state": {"method": "r²SCAN+U", "program": "dft", "energy_above_hull_meV_per_atom": 120, "band_gap_eV": 3.39, "magnetic_order": "ferromagnetic", "kind_of_order_is_decided_in_this_method": false}, "notes_on_the_results": {"notes": ["With 2% less and more volume (steps of 0.02 in ln V), and the shape and atoms relaxed, in the same magnetic order, the pressure changes by +0.26 and −0.24 GPa, which is a bulk modulus of 12.6 GPa. Each 1% of volume changes a by −0.13% and c by 1.26%.", "The r²SCAN+U gap changes by −95 meV when squeezed and by +92 meV when stretched, so dE/d ln V is 4.68 eV and dE/dP is −371.5 meV per GPa.", "The least direct gap changes by −43 meV when squeezed and by +27 meV when stretched. Those make no single slope. The squeezed side alone gives a dE/d ln V of 2.15 eV and the stretched side 1.37, and neither counts as a result.", "The integral of the spin density's size, which is 0.34 μB per atom, changes by −0.01% when squeezed and by +0.01% when stretched, so d ln m/d ln V is 0.01. The net moment doesn't change.", "The remaining notes are on the crystal's structure and ground state.", "The lowest calculated mixture of competing phases rests on the fitted energy of Mo, with which that metal's compounds are usually off by 0.1 eV for each of its atoms, and seldom by over 0.3. Alloys and other metal-rich compounds of Mo are left out in r²SCAN+U, and one of them might lower the mixture.", "The magnetic order is undecided, since the lowest states are too close to rank with confidence.", "The gap depends on the order: in r²SCAN+U and on the same k-points, another state, with opposed spins and no net moment, has a gap that is 0.20 eV wider."]}, "run_times": {"this_property": ["r²SCAN+U relaxation in a fixed cell, 5 runs (18 atoms, 144 k-points, spin-polarised): from 8 s (1 step) to 27 s (4 steps) on 16 vCPUs (AMD EPYC), summing to 97 s.", "r²SCAN+U single point with band energies, 3 runs (18 atoms, 144 k-points, bands at 32 k-points, spin-polarised): 15 to 19 s each on 16 vCPUs (AMD EPYC), summing to 51 s.", "Together these used 39 vCPU-minutes."]}}